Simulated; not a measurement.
{"formula": "Mg7Bi3N2", "space_group": "Cmmm", "property": "electric field gradients and quadrupole couplings", "method": {"name": "r²SCAN+rVV10", "program": "dft", "known_error": "In our tests on 74 crystals, 83 quadrupole couplings of various elements lay typically 10% from the measured ones, and within 25% four times in five, though small ones can be far off."}, "notes": ["Spin–orbit coupling is left out, which can move the gradients at and beside Bi. In our tests it moved some heavy elements' by next to nothing, and Bi's in Bi₂Se₃ by over half."], "caution": "Some of these results are doubtful; see the notes after them.", "structure": {"cell": {"a": 4.321, "b": 24.914, "c": 4.322}, "sites": [["Mg", "2a", 0, 0, 0], ["Mg", "4i", 0, 0.1736, 0], ["Mg", "4i", 0, 0.4107, 0], ["Mg", "4j", 0, 0.09, 0.5], ["Bi", "2c", 0.5, 0, 0.5], ["Bi", "4j", 0, 0.3126, 0.5], ["N", "4i", 0, 0.0877, 0]], "relaxed_in": "r²SCAN+rVV10", "starting_structure": "a calculated one from the Alexandria database"}, "values": {"sites": null}, "ground_state": {"method": "r²SCAN+rVV10", "program": "dft", "energy_above_hull_meV_per_atom": 82, "magnetic_order": "none"}, "notes_on_the_results": {"notes": ["The gradients are for atoms at rest. Vzz is the tensor's principal value of largest size, in 10²¹ V/m², and η its asymmetry. C_Q is the size of eQVzz/h, for ²⁰⁹Bi, which has spin 9/2 and Q = −422 mb (arXiv:2503.19488). A site's number counts its element's sites in the structure's order. None is given as a value, since a gradient at Bi didn't settle.", "At Bi1, Vzz = +21.6 along b and η = 0.08, so ²⁰⁹Bi has C_Q = 220 MHz and its highest NQR line at 36.7 MHz.", "The gradient at Bi2 didn't settle, since its Vzz of about −15.92 changes by 4.87 on a coarser mesh of k-points.", "By Löwdin's projections, Bi1's p orbital along the axis of Vzz holds 1.63 electrons, and the two across it 1.69 each on average. These counts move charge from anions to cations, so they compare only between sites with like neighbours, and to about 0.03 electron. In our tests an imbalance of under 0.2 electron followed the gradient poorly.", "Vzz at other sites: Mg1 −3.59, Mg2 −0.79, Mg3 −4.07, Mg4 −4.05, N −0.04. Vzz at N is unsure, since it changes much with the k-points.", "At another element's site that isn't called unsure, a coarser mesh of k-points may change the gradient by up to a quarter, or by 0.04 × 10²¹ V/m² where it is small.", "The remaining notes are on the crystal's structure and ground state.", "Spin–orbit coupling takes the ground state's density of states at the Fermi level from 0.31 to 0.23 per eV per atom."]}, "run_times": {"this_property": ["r²SCAN+rVV10 single point with electric field gradients, 2 runs (12 atoms, 800 eV cutoff): 26 s (480 k-points) and 40 s (810 k-points) on 16 vCPUs (AMD EPYC).", "r²SCAN+rVV10 single point (12 atoms, 480 k-points): 15 s on 16 vCPUs (AMD EPYC).", "Together these used 22 vCPU-minutes."]}}